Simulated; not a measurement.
{"formula": "ZrTi5Ru4", "space_group": "P4/mmm", "property": "Bader charges", "method": {"name": "r²SCAN, with Bader's analysis of the density", "program": "our DFT code", "known_error": "In our tests on over 100 crystals, our DFT code's and VASP's mean charges of an element differed by 0.01 e in the median, and by about 0.3 e at most, in perchlorates, where our DFT code's match a calculation with all the electrons."}, "notes": ["Sites are numbered by element in the order of the structure's list, and are given only where an element's atoms differ by 0.05 e or more.", "A Bader charge is not an oxidation state: in a salt it's usually smaller, and in an alloy it also counts how the atoms share the space.", "Our own script averages the atoms' charges, and gives any maximum of the density on a bond between two like atoms of a non-metal or metalloid to those atoms.", "Electrons between the atoms, as in an electride, count as an atom's unless the density has a maximum there."], "structure": {"cell": {"a": 3.078, "c": 16.305}, "sites": [["Zr", "1a", 0, 0, 0], ["Ti", "1d", 0.5, 0.5, 0.5], ["Ti", "2h", 0.5, 0.5, 0.1261], ["Ti", "2h", 0.5, 0.5, 0.3123], ["Ru", "2g", 0, 0, 0.2178], ["Ru", "2g", 0, 0, 0.4061]], "relaxed_in": "r²SCAN", "starting_structure": "a calculated one from the Alexandria database"}, "values": {"mean_charges_e": {"Zr": -0.02, "Ti": 1.23, "Ru": -1.54}, "charges_of_unlike_sites_e": {"Ti1": 1.45, "Ti2": 0.92, "Ti3": 1.44, "Ru1": -1.61, "Ru2": -1.46}, "mean_basin_volumes_Å3": {"Zr": 21.0, "Ti": 10.4, "Ru": 20.4}}, "ground_state": {"method": "r²SCAN", "program": "our DFT code", "energy_above_hull_meV_per_atom": 26, "magnetic_order": "none"}, "run_times": {"this_property": ["Our DFT code, r²SCAN single point with Bader charges (10 atoms, 576 k-points): 30 s on 4 vCPUs (AMD EPYC)."]}}